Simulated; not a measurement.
{"formula": "Hf3Co8Cu", "space_group": "R3m", "property": "relaxed structure and formation energy", "method": {"name": "r²SCAN", "program": "dft", "known_error": "On magnetic metals in our tests, it missed measured formation enthalpies by 0.08 eV per atom and volumes by 2% on average. Its competing phases and elements may have used any of our builds. Put on one zero, their energies agreed within 0.13 meV per atom in nine of ten, but about one magnetic run in fifty ended in another state."}, "notes": ["A learned potential took the relaxation's first steps, and DFT finished it. No distortion of lower symmetry was looked for, except any that an order of spins or orbitals brings, so the crystal may be unstable against one.", "The values with spin–orbit coupling rest on a further run, with no atom moved and the spins started along c. All the others leave it out.", "The hull is built from a list of measured and predicted phases of these elements, in the same method. Most of those were relaxed by a learned potential and then loosely by DFT, which in a few left the potential's cell as it was.", "In our tests the cohesive energies of 22 transition metals missed by 0.4 eV per atom on average, and a compound carries its elements' errors in proportion.", "The states at the Fermi level are averaged over about 0.1 eV.", "A label such as Hf1 counts that element's sites, in the structure's order.", "The formation energy is relative to hcp Hf, ferromagnetic fcc Co (lower in r²SCAN than its usual form) and fcc Cu.", "Our list of phases has no other structure of this formula, so none was compared.", "r²SCAN puts the magnetic metals Cr, Fe and Co too low in energy beside many of their compounds, so one that has been made can seem unstable, most of all where that element is among its competing phases. In our tests, the formation energies of CoSb, Co₂P, Zr₂Co, HfCo₂, FeGe, FeSi and Cr₃Si lay about 0.1 to 0.2 eV per atom above measured ones, but those of Pt's alloys with Cr or Fe (CrPt₃, FePt, FePt₃ and Fe₃Pt) lay about as far below.", "r²SCAN can give a metal moments that are too large, or that the real one lacks, and can choose the wrong order."], "values": {"formation_energy_eV_per_atom": -0.205, "energy_above_hull_meV_per_atom": 38, "cohesive_energy_eV_per_atom": 5.27, "band_gap_eV": 0.0, "states_at_fermi_level_per_eV_per_atom": 0.94, "unenhanced_sommerfeld_coefficient_mJ_per_K2_per_mol_of_atoms": 2.23, "density_g_per_cm3": 11.28, "volume_Å3_per_atom": 13.13, "magnetic_order": "ferromagnetic", "kind_of_order_is_decided_in_this_method": true, "net_moment_μB_per_formula_unit": 9.8, "formation_energy_with_spin_orbit_eV_per_atom": -0.208, "band_gap_with_spin_orbit_eV": 0.0, "states_at_fermi_level_with_spin_orbit_per_eV_per_atom": 0.95, "dimensions_of_bonding": 3, "is_polar": true, "nearest_neighbours_Å": {"Co–Co": 2.39, "Hf–Co": 2.69, "Co–Cu": 2.71}, "neighbours": {"Hf1": "12 Co (3 at 2.69, 3 at 2.81 and 6 at 2.87 Å), 3 Cu at 2.88 Å and 1 Hf at 3.04 Å", "Hf2": "12 Co (6 at 2.82, 3 at 2.83 and 3 at 2.86 Å) and 4 Hf at 3.04 Å", "Hf3": "12 Co (6 at 2.72, 3 at 2.87 and 3 at 3.03 Å), 1 Cu at 2.82 Å and 3 Hf at 3.04 Å", "Co1": "6 Co (3 at 2.39 and 3 at 2.40 Å), 3 Cu at 2.81 Å and 3 Hf at 2.81 Å [icosahedron]", "Co2": "6 Co (3 at 2.41 and 3 at 2.42 Å) and 6 Hf (3 at 2.83 and 3 at 2.87 Å) [icosahedron]", "Co3": "6 Co (1 at 2.40, 4 at 2.41 and 1 at 2.42 Å), 1 Cu at 2.71 Å and 5 Hf (2 at 2.82, 2 at 2.87 and 1 at 3.03 Å) [icosahedron]", "Co4": "6 Co (3 at 2.39, 1 at 2.41 and 2 at 2.43 Å), 4 Hf (1 at 2.69, 2 at 2.72 and 1 at 2.86 Å) and 2 Cu at 2.87 Å [icosahedron]", "Cu": "12 Co (3 at 2.71, 3 at 2.81 and 6 at 2.87 Å) and 4 Hf (1 at 2.82 and 3 at 2.88 Å)"}, "lowest_mixture_of_other_formulas": [{"formula": "Hf6Co23", "space_group": "Fm-3m", "share_of_atoms": 0.675, "formation_energy_eV_per_atom": -0.211, "structure_is_from": "the Materials Project"}, {"formula": "Hf2Co3Cu4", "space_group": "Fmmm", "share_of_atoms": 0.188, "formation_energy_eV_per_atom": -0.229, "structure_is_by_analogy": true}, {"formula": "HfCo", "space_group": "Pm-3m", "share_of_atoms": 0.137, "formation_energy_eV_per_atom": -0.412, "structure_is_from": "the Materials Project"}], "energy_above_that_mixture_meV_per_atom": 38}, "structure": {"cell": {"a": 4.816, "c": 23.523}, "sites": [["Hf", "3a", 0, 0, 0], ["Hf", "3a", 0, 0, 0.129], ["Hf", "3a", 0, 0, 0.5144], ["Co", "3a", 0, 0, 0.3171], ["Co", "3a", 0, 0, 0.8175], ["Co", "9b", 0.1666, 0.8334, 0.4], ["Co", "9b", 0.1652, 0.8348, 0.9016], ["Cu", "3a", 0, 0, 0.6343]], "relaxed_in": "r²SCAN", "before_relaxation": {"source": "a calculated one from the Alexandria database", "space_group": "R3m", "cell": {"a": 4.811, "c": 23.582}, "sites": [["Hf", "3a", 0, 0, 0], ["Hf", "3a", 0, 0, 0.1298], ["Hf", "3a", 0, 0, 0.5153], ["Co", "3a", 0, 0, 0.3182], ["Co", "3a", 0, 0, 0.8186], ["Co", "9b", 0.1673, 0.8327, 0.4014], ["Co", "9b", 0.1677, 0.8323, 0.9021], ["Cu", "3a", 0, 0, 0.6349]]}}, "notes_on_the_results": {"notes": ["The relaxed crystal is itself among the listed phases, one from Alexandria."]}, "run_times": {"relaxation_and_ground_state": ["The learned potential PET-OMat, first guess at the structure, which DFT may not use (12 atoms): 9 s on 4 vCPUs (AMD EPYC).", "r²SCAN single point, 2 runs (12 atoms, spin-polarised): 13 s (64 k-points) and 2.0 min (784 k-points) on 4 vCPUs (Intel Xeon 6975P-C).", "r²SCAN single point (12 atoms, 500 k-points, spin-polarised): 38 s on 16 vCPUs (AMD EPYC).", "r²SCAN relaxation (12 atoms, 256 k-points, spin-polarised, 6 steps): 2.2 min on 4 vCPUs (Intel Xeon 6975P-C).", "r²SCAN single point, 8 runs (12 atoms, 242 k-points, light settings): from 18 s to 51 s (spin-polarised) on 4 vCPUs (Intel Xeon), summing to 5.0 min.", "r²SCAN single point, 14 runs (spin-polarised): from 22 s (12 atoms, 242 k-points, light settings) to 99 s (24 atoms, 392 k-points) on 16 vCPUs, summing to 9.8 min.", "r²SCAN single point, with its SCF unconverged (12 atoms, 242 k-points, spin-polarised, light settings): 14 min on 4 vCPUs (Intel Xeon).", "r²SCAN single point, 2 runs (12 atoms, 242 k-points, spin-polarised, light settings): 3.5 to 7.5 min each on 16 vCPUs (Intel Xeon).", "r²SCAN relaxation, 5 runs (spin-polarised): from 30 s (12 atoms, 256 k-points, 6 steps) to 2.2 min (24 atoms, 128 k-points, 7 steps) on 16 vCPUs, summing to 4.9 min.", "r²SCAN single point with band energies (12 atoms, 784 k-points, bands at 154 k-points, spin-polarised): 5 s on one H100 GPU.", "r²SCAN single point with density of states (12 atoms, 108 k-points, 864-point k-mesh for the density of states, spin-polarised): 91 s on 4 vCPUs (Intel Xeon).", "r²SCAN+SOC single point with density of states (12 atoms, 108 k-points, 864-point k-mesh for the density of states): 22 s on one H100 GPU.", "Together these used 8.7 vCPU-hours and 27 s of an H100."]}}